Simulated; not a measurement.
{"formula": "C10H18CaO5", "space_group": "P-1", "property": "Seebeck coefficient against doping and temperature", "of": {"carriers": "electrons"}, "method": {"name": "Boltzmann equation at a constant relaxation time, on r²SCAN's bands with spin–orbit coupling and without rVV10", "program": "The DFT code and BoltzTraP2 26.3.1", "known_error": "In our only tests with gaps over 1 eV in r²SCAN, on three oxides and TiCoSb, whose gaps reach 2.2 eV, it fell short of all 14 measured coefficients, typically by a third. Our checks add no k-points between the lines that a note describes, so a value can occasionally be off by several times what they show, above all where many bands cross near an edge, as in a supercell."}, "notes": ["Each mass is that of one parabolic band with as many electrons and the same conductivity or Seebeck coefficient.", "While one sign of carrier conducts, the coefficient depends on how the relaxation time changes with energy, and not on its length. The second set of values has scattering in proportion to the density of states, which in doped crystals missed measurements by more, nearly always falling short, and sometimes had the wrong sign.", "The highest power factor is sought among the dopings of 10¹⁷ to 10²¹ per cm³ that give the coefficient the carriers' own sign, and leave the Fermi level within 0.5 eV of the gap.", "Doping only moves the Fermi level in the static crystal's bands, which is crude at 10²¹ per cm³. Phonon drag and polarons are left out, and whether the crystal can be so doped or so heated isn't calculated.", "The remaining notes are on the crystal's structure and ground state.", "The gap in r²SCAN+rVV10 is typically 20 to 30% too narrow, by our tests."], "caution": "Some of these results are doubtful; see the notes after them.", "structure": {"cell": {"a": 5.872, "b": 6.712, "c": 15.573, "alpha": 71.84, "beta": 85.34, "gamma": 81.05}, "sites": [["Ca", "2i", 0.0998, 0.2734, 0.4488], ["H", "2i", -0.0437, 0.858, 0.2069], ["H", "2i", 0.0324, 0.759, 0.8929], ["H", "2i", -0.0077, 0.8116, 0.049], ["H", "2i", 0.0743, 0.7113, 0.7356], ["H", "2i", 0.2036, 0.5154, 0.9378], ["H", "2i", 0.1394, 0.618, 0.2493], ["H", "2i", 0.166, 0.569, 0.0937], ["H", "2i", 0.2379, 0.4653, 0.7813], ["H", "2i", 0.2368, 1.0496, 0.2554], ["H", "2i", 0.3165, 0.9425, 0.9411], ["H", "2i", 0.3617, 0.8879, 0.7862], ["H", "2i", 0.2743, 0.9981, 0.0963], ["H", "2i", 0.4206, 0.8096, 0.2929], ["H", "2i", 0.3688, 0.374, 0.5691], ["H", "2i", 0.5297, 0.643, 0.8305], ["H", "2i", 0.4885, 0.699, 0.9856], ["H", "2i", 0.4511, 0.7565, 0.1393], ["H", "2i", 0.4681, 0.7042, 0.5014], ["C", "2i", 0.1226, 0.8265, 0.3753], ["C", "2i", 0.2116, 0.6851, 0.9064], ["C", "2i", 0.1375, 0.7883, 0.218], ["C", "2i", 0.172, 0.7388, 0.062], ["C", "2i", 0.2511, 0.6345, 0.7513], ["C", "2i", 0.2391, 0.8785, 0.2827], ["C", "2i", 0.309, 0.7728, 0.9726], ["C", "2i", 0.3515, 0.7189, 0.8176], ["C", "2i", 0.2704, 0.8278, 0.1275], ["C", "2i", 0.3881, 0.6575, 0.6628], ["O", "2i", 0.0906, 0.6378, 0.4158], ["O", "2i", 0.0587, 0.9705, 0.4121], ["O", "2i", 0.2865, 0.6279, 0.5988], ["O", "2i", 0.4053, 0.2572, 0.5434], ["O", "2i", 0.4103, 0.3017, 0.3436]], "relaxed_in": "r²SCAN+rVV10", "starting_structure": "a measured one from the Crystallography Open Database"}, "values": {"net_doping_per_cm3": [1e+18, 1e+19, 1e+20, 1e+21], "seebeck_coefficient_microvolt_per_K": {"300 K": [-713, -515, -316, -118], "600 K": [-753, -555, -356, -152], "900 K": [-774, -575, -376, -173]}, "seebeck_coefficient_with_scattering_by_density_of_states_microvolt_per_K": {"300 K": [-705, -507, -310, -122], "600 K": [-758, -560, -362, -161], "900 K": [-789, -590, -392, -193]}, "seebeck_coefficient_by_axis_microvolt_per_K": {"best conducting": {"300 K": [-712, -514, -315, -110], "600 K": [-744, -546, -347, -141], "900 K": [-760, -562, -362, -157]}, "second": {"300 K": [-729, -531, -338, -184], "600 K": [-799, -600, -402, -200], "900 K": [-821, -622, -423, -222]}, "third": {"300 K": [null, null, null, null], "600 K": [null, null, null, null], "900 K": [null, null, null, null]}}, "conductivity_over_relaxation_time_1e18_per_ohm_m_s": {"300 K": [0.002, 0.02, 0.2, 1.7], "600 K": [0.0014, 0.014, 0.14, 1.2], "900 K": [0.0011, 0.011, 0.1, 0.93]}, "conductivity_over_relaxation_time_by_axis_1e18_per_ohm_m_s": {"best conducting": {"300 K": [0.0051, 0.051, 0.5, 4.2], "600 K": [0.0033, 0.033, 0.33, 2.8], "900 K": [0.0024, 0.024, 0.24, 2.1]}, "second": {"300 K": [0.00071, 0.007, 0.068, 0.6], "600 K": [0.00066, 0.0066, 0.066, 0.66], "900 K": [0.00062, 0.0062, 0.062, 0.6]}, "third": {"300 K": [null, null, null, null], "600 K": [null, null, null, null], "900 K": [null, null, null, null]}}, "fermi_level_above_the_conduction_band_bottom_eV": {"300 K": [-0.17, -0.11, -0.05, 0.03], "600 K": [-0.38, -0.26, -0.14, 0.0], "900 K": [-0.6, -0.42, -0.24, -0.04]}, "conductivity_mass_in_electron_masses": {"300 K": [14, 14, 14, 17], "600 K": [20, 20, 21, 23], "900 K": [27, 27, 27, 30]}, "seebeck_mass_in_electron_masses": {"300 K": [5.5, 5.5, 5.4, 4.4], "600 K": [3.7, 3.7, 3.7, 3.1], "900 K": [2.9, 2.9, 2.9, 2.5]}, "highest_power_factor_over_relaxation_time_1e10_W_per_m_K2_s": {"300 K": 2.9, "600 K": 3.0, "900 K": 2.9}, "doping_at_that_power_factor_per_cm3": {"300 K": 4e+20, "600 K": 6e+20, "900 K": 8e+20}, "seebeck_coefficient_at_that_power_factor_microvolt_per_K": {"300 K": -188, "600 K": -198, "900 K": -198}, "gap_of_these_bands_eV": 5.7}, "ground_state": {"method": "r²SCAN+rVV10", "program": "dft", "energy_above_hull_meV_per_atom": 56, "magnetic_order": "none"}, "notes_on_the_results": {"notes": ["The electrons are so heavy that they may hop rather than move in bands, which the calculation assumes.", "The bands have a gap of 5.70 eV, against a gap of 5.70 eV without spin–orbit coupling.", "The sums count the calculated bands' states within 1.2 eV of the band edges, with BoltzTraP2's limit on the Fermi function's argument (fd._FD_XMAX) set to 60. For the second set, our script finds the mean squared velocity at each energy in bins of 0.005 meV, on up to eight randomly shifted k-meshes.", "BoltzTraP2 interpolated the bands from 418 k-points that symmetry leaves distinct, and misses further points near the edges by about 1 meV. The crystal's lattice planes lie up to 14.8 Å apart, so each k-point near a band edge was put on a line of 16 across the zone, at right angles to those planes. As a check, the sums were repeated with lines of half as many, and with a Fourier series that is smoother from one line to the next, each time with other random shifts. That changes the given tables of Seebeck coefficients and conductivities by 3% or less, with a coefficient's size taken as at least 86 μV/K and at most 500. Any that it changes by over 5%, or doesn't give, is null, as is an axis's coefficient wherever its conductivity is. So is any mass or power factor that rests on one, or itself changes by over 10%, or whose best doping isn't settled.", "The values without an axis are for grains of all orientations side by side. In so low a symmetry the axes are the conductivity's principal ones, which are found anew at each doping and temperature. It can conduct under 5% as well along the third as it does at best, so the coefficient there is of little use.", "The remaining notes are on the crystal's structure and ground state.", "The crystal's relaxation moved far from the starting structure.", "Its volume ends 7% smaller than in the measured structure from which it began."]}, "run_times": {"this_property": ["r²SCAN single point, 2 runs (68 atoms): 20 s (18 k-points) and 22 s (72 k-points) on 16 vCPUs.", "r²SCAN single point with band energies, 2 runs (68 atoms, 18 k-points): 19 s (bands at 38 k-points) and 27 s (bands at 83 k-points) on 16 vCPUs (AMD EPYC).", "r²SCAN+SOC single point with band energies, 2 runs (68 atoms, 18 k-points): 77 s (bands at 38 k-points) and 90 s (bands at 56 k-points) on 16 vCPUs (Intel Xeon).", "r²SCAN+SOC single point with band energies, 2 runs (68 atoms, 18 k-points, bands at 183 k-points): 2.6 to 2.7 min each on 16 vCPUs (Intel Xeon).", "BoltzTraP2, band interpolation and Boltzmann transport, 3 runs (68 atoms, 21 bands): from 20 s (210 irreducible k-points) to 50 s (418 irreducible k-points) on 4 vCPUs (AMD EPYC), summing to 1.9 min.", "Together these used 2.7 vCPU-hours."]}}